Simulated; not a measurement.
{"formula": "Cs3KCr2O8", "space_group": "P-3m1", "property": "spin–orbit splittings at the band edges", "method": {"name": "r²SCAN with spin–orbit coupling", "program": "dft", "known_error": "In our tests on 11 semiconductors with no atom heavier than tellurium, r²SCAN's split-off energies were typically 5% under the measured ones (in Carrier and Wei, arXiv:cond-mat/0403409), while its gaps are usually too narrow, and its spin splittings have had only one test against measurement (Sakano et al., arXiv:1205.3005)."}, "notes": ["The bands, and so the gap, were made self-consistent with spin–orbit coupling, with no atom moved.", "The crystal has an inversion, which with time reversal keeps every level twofold, so no band's spins are split.", "The remaining notes are on the crystal's structure and ground state.", "In a chromate or an alkali metal's vanadate, the gap in r²SCAN can be too wide, as four were by 15 to 23% in our tests."], "values": {"r²SCAN_gap_without_the_coupling_eV": 3.38, "r²SCAN_gap_with_the_coupling_eV": 3.38, "valence_top_at": "K", "conduction_bottom_at": "M", "valence_spin_splitting_meV": 0, "valence_spin_splitting_coefficient_α_eV_Å": 0, "conduction_spin_splitting_meV": 0, "conduction_spin_splitting_coefficient_α_eV_Å": 0}, "structure": {"cell": {"a": 6.309, "c": 8.255}, "sites": [["Cs", "1a", 0, 0, 0], ["Cs", "2d", "1/3", "2/3", 0.3281], ["K", "1b", 0, 0, 0.5], ["Cr", "2d", "1/3", "2/3", 0.7741], ["O", "2d", "1/3", "2/3", 0.9705], ["O", "6i", 0.1915, 0.8085, 0.7051]], "relaxed_in": "r²SCAN", "starting_structure": "a calculated one from the Alexandria database"}, "ground_state": {"method": "r²SCAN", "program": "dft", "energy_above_hull_meV_per_atom": 5, "magnetic_order": "none"}, "notes_on_the_results": {"notes": ["Without the coupling, neither edge is a threefold level that lies clear of the other bands, so no split-off energy is given."]}, "run_times": {"this_property": ["r²SCAN+SOC single point with band energies (14 atoms, 36 k-points, with a search for the band edges over many further k-points): 8 s on 16 vCPUs (AMD EPYC)."]}}